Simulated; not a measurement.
{"formula": "La6In2Sb", "space_group": "P-62m", "property": "electric field gradients and quadrupole couplings", "method": {"name": "r²SCAN", "program": "dft", "known_error": "In our tests on 74 crystals, none a known magnet or with a U, 83 quadrupole couplings lay typically 10% from the measured ones, but small ones can be far off, and in four salts with nearly degenerate d orbitals Fe's Mössbauer splittings were mostly 1.6 to 3 times too large."}, "notes": ["The gradients are for atoms at rest. Vzz is the tensor's principal value of largest size. A coupling is the size of eQVzz/h, for the isotope's tabulated quadrupole moment Q (Stone, IAEA, INDC(NDS)-0833, 2021). A site's number counts its element's sites in the structure's order.", "Spin–orbit coupling is left out, which can move the gradients at and beside In and Sb. In our tests it moved some heavy elements' by next to nothing, and Bi's in Bi₂Se₃ by over half.", "The gradients are those of the magnetic state, whose order, uneven filling of the orbitals or slight distortion can give a site a gradient or an asymmetry that the structure's symmetry forbids. Where it makes a site's atoms differ, the largest is given. An NQR line leaves out the hyperfine field of that order, which would split it.", "The remaining notes are on the crystal's structure and ground state.", "r²SCAN can give a metal moments that are too large, or that the real one lacks, and can choose the wrong order."], "caution": "Some of these results are doubtful; see the notes after them.", "values": {"sites": {"La1": {"Vzz_1e21_V_per_m2": -3.59, "asymmetry": 0.13, "isotope": "139La", "quadrupole_coupling_size_MHz": 17.9, "highest_NQR_line_MHz": 3.82}, "La2": {"Vzz_1e21_V_per_m2": 8.82, "asymmetry": 0.23, "isotope": "139La", "quadrupole_coupling_size_MHz": 43.9, "highest_NQR_line_MHz": 9.36}, "In": {"Vzz_1e21_V_per_m2": 8.66, "asymmetry": 0.0, "isotope": "115In", "quadrupole_coupling_size_MHz": 162, "highest_NQR_line_MHz": 26.9}, "Sb": {"Vzz_1e21_V_per_m2": -4.79, "asymmetry": 0.0, "Vzz_axis": "along c", "isotope": "121Sb", "quadrupole_coupling_size_MHz": 62.9, "highest_NQR_line_MHz": 18.9}}}, "structure": {"cell": {"a": 8.863, "c": 4.616}, "sites": [["La", "3f", 0.2662, 0, 0], ["La", "3g", 0.6022, 0, 0.5], ["In", "2c", "1/3", "2/3", 0], ["Sb", "1b", 0, 0, 0.5]], "relaxed_in": "r²SCAN", "starting_structure": "a calculated one from the Alexandria database"}, "ground_state": {"method": "r²SCAN", "program": "dft", "energy_above_hull_meV_per_atom": 30, "magnetic_order": "ferromagnetic"}, "notes_on_the_results": {"notes": ["By Löwdin's projections, Sb's p orbital along the axis of Vzz holds 1.25 electrons, and the two across it 1.26 each on average. These counts move charge from anions to cations, so they compare only between sites with like neighbours, and to about 0.03 electron. In our tests an imbalance of under 0.2 electron followed the gradient poorly.", "At La1, La2 and In, a coarser mesh of k-points may change the gradient by up to a quarter, or by 0.04 × 10²¹ V/m² where it is small."]}, "run_times": {"this_property": ["r²SCAN single point with electric field gradients, 3 runs (9 atoms, spin-polarised): from 90 s (686 k-points) to 13 min (1,800 k-points) on 16 vCPUs (AMD EPYC), summing to 17 min.", "r²SCAN single point (9 atoms, 396 k-points, spin-polarised): 74 s on 16 vCPUs (AMD EPYC).", "Together these used 5.0 vCPU-hours."]}}